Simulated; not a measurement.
{"formula": "BaSc(BO3)2", "space_group": "C2/c", "property": "magnetic ground state among collinear orders", "method": {"name": "r²SCAN", "program": "dft", "known_error": "On insulators without a U in our tests, it told rightly whether a magnet has a net moment or is an antiferromagnet in 124 of 135, missed measured ordered moments by 0.4 μB on average, and gave an order to 9 of 22 that really have none. Its competing phases and elements may have used any of our builds. Put on one zero, their energies agreed within 0.13 meV per atom in nine of ten, but about one magnetic run in fifty ended in another state."}, "notes": ["The moments are spins alone, and a site's is that within a sphere whose radius is about 0.4 of its atom's shortest bond.", "A label such as O1 counts that element's sites, in the structure's order.", "By the formula's charges, its anions' p bands have holes, which r²SCAN tends to spread too far. A real crystal would probably trap those, on single anions or between two, and so have a wider gap."], "caution": "Some of these results are doubtful; see the notes after them.", "values": {"magnetic_order": "ferromagnetic", "kind_of_order_is_decided_in_this_method": false, "net_moment_μB_per_formula_unit": 1.0, "magnetisation_T": 0.087, "site_moments_μB": {"O1": 0.14, "O2": 0.06, "O3": 0.15}, "list_of_orders": [{"order": "parallel spins", "energy_meV_per_magnetic_atom": 0}, {"order": "no moments", "energy_meV_per_magnetic_atom": 42}]}, "structure": {"cell": {"a": 8.556, "b": 9.672, "c": 6.824, "beta": 108.71}, "sites": [["Ba", "4e", 0, 0.1201, 0.25], ["Sc", "4e", 0, 0.6875, 0.25], ["B", "8f", 0.2108, 0.4109, 0.2061], ["O", "8f", 0.0971, 0.3289, 0.0693], ["O", "8f", 0.1389, 0.1421, 0.6819], ["O", "8f", 0.1789, 0.4527, 0.7274]], "relaxed_in": "r²SCAN", "starting_structure": "a calculated one from the Alexandria database"}, "ground_state": {"method": "r²SCAN", "program": "dft", "energy_above_hull_meV_per_atom": 110}, "notes_on_the_results": {"notes": ["No state with opposed spins was obtained to compare with parallel ones, so the kind of order isn't decided.", "A rougher run with slight opposed spins ended close enough in energy to parallel spins that those may not be the lowest, so the kind of order isn't decided.", "By their coarse meshes of k-points, the list's energies can be several meV off.", "This is the lowest state found from ten collinear starts. The list's distances and energies, per magnetic atom, are from rougher runs with fewer k-points, on the structure relaxed from parallel spins. With the two compared states relaxed and with the full k-points, the best other state lies 39 meV per magnetic atom higher. One rougher run, whose opposed spins are slight within the atomic spheres, ended 1.1 meV per magnetic atom above parallel spins, and isn't counted among the other states. So parallel spins may lead by less or not at all. The atoms that count as magnetic here are 2/3 of the O."]}}